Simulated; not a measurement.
{"formula": "Y3IrPdAgIn3", "space_group": "P-6", "property": "optical response and colour of a metal", "method": {"name": "r²SCAN", "program": "dft", "known_error": "In our tests on 21 metals, its reflectance near 633 nm missed the measured one by 4 percentage points in the median, but by 19 to 28 in copper, TiN and AuAl₂, and in an earlier test by 38 in VN."}, "notes": ["The spectrum is that of independent particles, without local fields or spin–orbit coupling. The free electrons' damping isn't calculated, but taken as 0.1 eV. The transitions between bands are smeared by 0.1 eV, and their lifetimes, which would smooth peaks and dips, are left out.", "A reflectance is a flat surface's at normal incidence, and the colour is that of its mirror reflection in daylight. They and ε are means over polarisations. The film is free-standing and has that mean ε, and the sunlight is AM1.5G. The sphere is far smaller than the wavelength, and a value for a range is a mean over photon energy.", "The lowest plasmon is taken as the first energy at which ε₁ rises through zero with an ε₂ under 2, or under 5 if that zero is sharp. The strongest peak of energy loss can lie far higher. Over 8 eV ε₁ often grazes zero, so the plasmon can be many eV wide, and another zero could have counted. Its energy hasn't been tested against measurement."], "values": {"unscreened_plasma_energy_of_free_electrons_eV": 3.57, "least_unscreened_plasma_energy_over_polarisations_eV": 2.74, "polarisation_of_plasmon_and_onset": "along c", "lowest_plasmon_eV": 12.51, "interband_onset_eV": null, "reflectance_percent": {"450 nm": 47, "550 nm": 52, "633 nm": 55, "650 nm": 55}, "permittivity_at_633_nm": {"ε1": -1.1, "ε2": 20}, "interband_ε2": {"0.5 eV": 46, "0.75 eV": 30, "1 eV": 20, "1.25 eV": 32, "1.5 eV": 26, "2 eV": 19, "3 eV": 14, "5 eV": 6.2}, "plasmonic_quality_−ε1/ε2_at_633_nm": 0.06, "colour_CIELAB": {"L*": 78, "a*": -1, "b*": 5, "C*": 5}, "sunlight_absorbed_by_an_opaque_piece_percent": 43, "daylight_through_a_10_nm_film_percent": 25, "width_of_hyperbolic_range_eV": 0.0, "absorption_of_a_small_sphere_in_water_um2_per_um3": {"400 to 700 nm": 16, "700 to 1350 nm": 5.4}, "mean_interband_ε2_from_800_to_2500_nm": 29}, "structure": {"cell": {"a": 7.767, "c": 3.798}, "sites": [["Y", "3j", 0.0671, 0.3156, 0], ["Ir", "1b", 0, 0, 0.5], ["Pd", "1d", "1/3", "2/3", 0.5], ["Ag", "1e", "2/3", "1/3", 0], ["In", "3k", 0.4006, 0.3391, 0.5]], "relaxed_in": "r²SCAN", "starting_structure": "a calculated one from the Open Quantum Materials Database"}, "ground_state": {"method": "r²SCAN", "program": "dft", "energy_above_hull_meV_per_atom": 0, "magnetic_order": "none"}, "notes_on_the_results": {"notes": ["The free electrons' plasma energy is 3.57 eV (2.7 across c and 4.8 along c). The plasmon is given for light polarised along c, where the crystal conducts best. That polarisation's ε₁ first rises through zero at 1.07 eV, but with an ε₂ of 15 that is too damped to count as a plasmon. The lowest zero that is sharp, or has little loss, is the plasmon at 12.51 eV.", "Up to 8 eV, the mean ε₂ of the transitions between bands has a local peak of 32 at 1.3 eV. For light polarised along c, the ε₂ of the transitions between bands is already over 1 at 0.3 eV, the lowest energy that is looked at, so no onset is given. A clear window, in which it stays under 1 just above the plasmon, is looked for only where the plasmon lies under 5 eV.", "At 633 nm, by axis, ε is 0.72 + 20i across c and −4.8 + 20i along c. Depending on the polarisation, it reflects 53% across c and 59% along c, a contrast of 6 points.", "The absorption of a small sphere of it in water has no strong, clear peak between 0.5 and 5 eV, but rises to 85 μm² per μm³ by 5 eV. The sphere's plasmon needs ε₁ near −3.5 and a small ε₂.", "From 2.73 eV to 3.03 eV, ε₁ is negative for one polarisation and positive for another, and that is the widest of several such stretches. But to count as hyperbolic it has to be larger in size than ε₂ in both, and no such range is 0.05 eV wide. Within that stretch it comes nearest at 2.84 eV, where ε is 0.99 + 14i across c and −1.2 + 14i along c."]}, "run_times": {"this_property": ["r²SCAN single point with independent-particle optics (9 atoms, 432 k-points, 82 empty bands, k·p interpolation between the k-points): 36 min on 16 vCPUs (AMD EPYC)."]}}